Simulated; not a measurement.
{"series": "Cl atoms in place of O in amorphous In–Ga–Zn oxide (In:Ga:Zn = 1:3:6)", "what_changes": "the site, named by the metals about the O that was taken out", "about": "These values are gathered from the members' own records, and the series may have further members that aren't given here. A pair of members is compared in the methods that have both. The methods disagree on it if two put it in opposite orders, each by more than any stated margin, and it's otherwise too close to tell if one is within that margin. Signs are counted likewise. A percentage is null where the mean size is within the margin. Agreement between methods doesn't show that they're right.", "quantities": [{"quantity": "the level (+1/−1) from the conduction edge, in eV", "methods_and_checks": ["Plane-wave PAW DFT in our DFT code, in periodic amorphous cells of about 72 metal atoms that a learned potential quenched and r²SCAN relaxed. r²SCAN found the structures, and the hybrids are single points there. DD-PBE0 has 1/ε∞ of exact exchange, and HISS is a double range-separated hybrid. Each site is an O that was chosen at random, apart from its cell's others. \"HSE06, relaxed\" is no single point, but has each structure converged again in HSE06. At each charge DFT relaxed starting structures about the site. Where a first round of those gave a form of the wanted sort, with an even number of electrons, a learned potential proposed more. The lowest form of that sort was taken, which needn't be the lowest in the cell. Where hops were searched, it then settled, step by step, into any lower minimum that it reaches with its charge kept, either over less than 0.2 eV or, if that minimum is no hop away, by a way no higher than its lowest hop. The film wasn't annealed about it. At +1 it's the ion Cl⁻ at the chosen O's site, or within 2.5 Å of it. At −1, r²SCAN searched for a form that traps two further electrons on metals, of which one lies within 4.2 Å of that site or of the ion. Where there is none, or the level (+1/−1) lies over the conduction edge, it's a shallow donor as far as this search shows, and any such trap is at most metastable. Its starts had the ion at or beside its site, so that form and level are for an ion that has had no time to diffuse away. Parting into a neutral vacancy and a distant ion is often lower, and is estimated apart, where both were calculated. That adds the vacancy's formation energy to that of the added ion that is its cell's lowest in r²SCAN, with no interaction or barrier. Charge 0 wasn't searched, since all three traps of one electron that we tested gave it to the band in a larger cell. A formation energy has the Fermi level at the same method's conduction edge, counts Cl from ½Cl₂ and O from ½O₂ at rest, and has Kumagai and Oba's correction for a charge's images. A level (q/q′) is the Fermi level at which those charges' lowest forms tie. Unless they say otherwise, levels are counted from the same method's conduction edge in the perfect cell, with its atoms at rest, so a positive one is in the band. The valence edge is that cell's highest filled level, and a level under it means that the holes would rather be in the band. Two charges' forms may lie at different places, and what is calculated from both then includes the energy of that move. A site that has no such form, as one that traps nothing, has no value. At 30 sites of ten such defects in three compositions, r²SCAN's search was repeated with up to twice the starts and other random shakes. Of their 55 forms, 51 kept their energy within 0.05 eV. The other four differed by 0.3 to 0.5 eV (20 to 35% of r²SCAN's mean gap), two each way, so a search can miss a lower form. The two that fell were among the five traps beside F or Cl, so the level (+1/−1) may well be too high, there by 0.15 eV. In cells four times as large, relaxed again in r²SCAN at the lower cutoff and with no new search, 55 formation energies moved by 0.13 eV, and 39 levels by 0.12 (root mean squares; both about 9% of that gap). Those of charged added O, of two holes and of two trapped electrons moved by up to 0.5. At the same structures, 16 r²SCAN levels differed in VASP by 0.04 eV, and 47 formation energies by 0.08 (root mean squares; 3 and 6% of that gap). At 15 sites this defect's formation energy at +1 was higher there, by 0.13 eV (9%) on average, for a reason that we haven't traced. From each method's conduction edge, 27 two-electron levels of added O, and of N, F or Cl in an O's place, lay on average 0.60 eV higher in r²SCAN than in the RPA with G₀W₀'s edge, and 0.42 higher in HSE06 (20 and 14% of G₀W₀'s gap). DD-PBE0's and HISS's differed from the RPA's by 2 and 4% of it (root mean squares). No energy or level of this defect in an amorphous film was compared with a measurement, so those and their trends with composition are unchecked. In crystals, the enthalpies of making ZnCl₂, GaCl₃ and InCl₃ from their metals' oxides and Cl₂, with O₂ given off, were compared with measured ones, at 298 K and with r²SCAN's harmonic modes. HSE06's were 0.06 eV off for each Cl (a root mean square; 25% of these small enthalpies), within our bar of 0.2 eV, r²SCAN's 28%, DD-PBE0's 24% and HISS's 9%. HSE06's changes between metals were off by 12% of the measured changes, within our bar of 50%. None has dispersion, which would lower these open crystals, so errors may cancel there. HSE06's gap of amorphous InGaZnO₄ is 21% under measured ones, and DD-PBE0's and HISS's are 8 to 9% over."], "members": [{"member": "cell 1, site 139 (InGaZn)", "note": "One of its forms is shallow in r²SCAN.", "HSE06": 0.52, "DD-PBE0": 0.11, "HISS": 0.37, "HSE06, relaxed": 0.47}, {"member": "cell 2, site 80 (InGaZn2)", "note": "One of its forms is shallow in r²SCAN.", "HSE06": 0.68, "DD-PBE0": 0.26, "HISS": 0.45, "HSE06, relaxed": 0.65}, {"member": "cell 3, site 120 (GaZn3)", "note": "One of its forms is shallow in r²SCAN.", "HSE06": 0.63, "DD-PBE0": 0.2, "HISS": 0.36, "HSE06, relaxed": 0.6}, {"member": "cell 4, site 70 (GaZn2)", "note": "Its charges' forms lie 2.4 Å apart.", "r²SCAN": 0.27, "HSE06": 0.05, "DD-PBE0": -0.38, "HISS": -0.29, "HSE06, relaxed": -0.05}, {"member": "cell 5, site 106 (GaZn3)", "r²SCAN": 0.86, "HSE06": 0.68, "DD-PBE0": 0.26, "HISS": 0.44}, {"member": "cell 6, site 96 (In3Zn)", "r²SCAN": 0.09, "HSE06": -0.16, "DD-PBE0": -0.59, "HISS": -0.41, "HSE06, relaxed": -0.19}, {"member": "cell 7, site 91 (Zn4)", "note": "One of its forms is shallow in r²SCAN.", "HSE06": 0.96, "DD-PBE0": 0.54, "HISS": 0.75, "HSE06, relaxed": 0.94}, {"member": "cell 8, site 103 (Ga2Zn)", "note": "Its charges' forms lie 4.6 Å apart. A form of it settled lower while its hops were searched.", "r²SCAN": 0.26, "HSE06": 0.04, "DD-PBE0": -0.41, "HISS": -0.32, "HSE06, relaxed": 0.02}]}, {"quantity": "the formation energy at charge +1, in eV", "methods_and_checks": ["Plane-wave PAW DFT in our DFT code, in periodic amorphous cells of about 72 metal atoms that a learned potential quenched and r²SCAN relaxed. r²SCAN found the structures, and the hybrids are single points there. DD-PBE0 has 1/ε∞ of exact exchange, and HISS is a double range-separated hybrid. Each site is an O that was chosen at random, apart from its cell's others. \"HSE06, relaxed\" is no single point, but has each structure converged again in HSE06. At each charge DFT relaxed starting structures about the site. Where a first round of those gave a form of the wanted sort, with an even number of electrons, a learned potential proposed more. The lowest form of that sort was taken, which needn't be the lowest in the cell. Where hops were searched, it then settled, step by step, into any lower minimum that it reaches with its charge kept, either over less than 0.2 eV or, if that minimum is no hop away, by a way no higher than its lowest hop. The film wasn't annealed about it. At +1 it's the ion Cl⁻ at the chosen O's site, or within 2.5 Å of it. At −1, r²SCAN searched for a form that traps two further electrons on metals, of which one lies within 4.2 Å of that site or of the ion. Where there is none, or the level (+1/−1) lies over the conduction edge, it's a shallow donor as far as this search shows, and any such trap is at most metastable. Its starts had the ion at or beside its site, so that form and level are for an ion that has had no time to diffuse away. Parting into a neutral vacancy and a distant ion is often lower, and is estimated apart, where both were calculated. That adds the vacancy's formation energy to that of the added ion that is its cell's lowest in r²SCAN, with no interaction or barrier. Charge 0 wasn't searched, since all three traps of one electron that we tested gave it to the band in a larger cell. A formation energy has the Fermi level at the same method's conduction edge, counts Cl from ½Cl₂ and O from ½O₂ at rest, and has Kumagai and Oba's correction for a charge's images. A level (q/q′) is the Fermi level at which those charges' lowest forms tie. Unless they say otherwise, levels are counted from the same method's conduction edge in the perfect cell, with its atoms at rest, so a positive one is in the band. The valence edge is that cell's highest filled level, and a level under it means that the holes would rather be in the band. Two charges' forms may lie at different places, and what is calculated from both then includes the energy of that move. A site that has no such form, as one that traps nothing, has no value. At 30 sites of ten such defects in three compositions, r²SCAN's search was repeated with up to twice the starts and other random shakes. Of their 55 forms, 51 kept their energy within 0.05 eV. The other four differed by 0.3 to 0.5 eV (20 to 35% of r²SCAN's mean gap), two each way, so a search can miss a lower form. The two that fell were among the five traps beside F or Cl, so the level (+1/−1) may well be too high, there by 0.15 eV. In cells four times as large, relaxed again in r²SCAN at the lower cutoff and with no new search, 55 formation energies moved by 0.13 eV, and 39 levels by 0.12 (root mean squares; both about 9% of that gap). Those of charged added O, of two holes and of two trapped electrons moved by up to 0.5. At the same structures, 16 r²SCAN levels differed in VASP by 0.04 eV, and 47 formation energies by 0.08 (root mean squares; 3 and 6% of that gap). At 15 sites this defect's formation energy at +1 was higher there, by 0.13 eV (9%) on average, for a reason that we haven't traced. From each method's conduction edge, 27 two-electron levels of added O, and of N, F or Cl in an O's place, lay on average 0.60 eV higher in r²SCAN than in the RPA with G₀W₀'s edge, and 0.42 higher in HSE06 (20 and 14% of G₀W₀'s gap). DD-PBE0's and HISS's differed from the RPA's by 2 and 4% of it (root mean squares). No energy or level of this defect in an amorphous film was compared with a measurement, so those and their trends with composition are unchecked. In crystals, the enthalpies of making ZnCl₂, GaCl₃ and InCl₃ from their metals' oxides and Cl₂, with O₂ given off, were compared with measured ones, at 298 K and with r²SCAN's harmonic modes. HSE06's were 0.06 eV off for each Cl (a root mean square; 25% of these small enthalpies), within our bar of 0.2 eV, r²SCAN's 28%, DD-PBE0's 24% and HISS's 9%. HSE06's changes between metals were off by 12% of the measured changes, within our bar of 50%. None has dispersion, which would lower these open crystals, so errors may cancel there. HSE06's gap of amorphous InGaZnO₄ is 21% under measured ones, and DD-PBE0's and HISS's are 8 to 9% over."], "members": [{"member": "cell 1, site 139 (InGaZn)", "r²SCAN": 1.01, "HSE06": 1.37, "DD-PBE0": 1.76, "HISS": 1.64, "HSE06, relaxed": 1.39}, {"member": "cell 2, site 80 (InGaZn2)", "r²SCAN": 1.58, "HSE06": 1.9, "DD-PBE0": 2.31, "HISS": 2.27, "HSE06, relaxed": 1.92}, {"member": "cell 3, site 120 (GaZn3)", "r²SCAN": 1.5, "HSE06": 1.88, "DD-PBE0": 2.31, "HISS": 2.33, "HSE06, relaxed": 1.9}, {"member": "cell 4, site 70 (GaZn2)", "r²SCAN": 1.82, "HSE06": 2.24, "DD-PBE0": 2.66, "HISS": 2.68, "HSE06, relaxed": 2.33}, {"member": "cell 5, site 106 (GaZn3)", "r²SCAN": 2.02, "HSE06": 2.4, "DD-PBE0": 2.82, "HISS": 2.84, "HSE06, relaxed": 2.42}, {"member": "cell 6, site 96 (In3Zn)", "note": "Its own metals are In2Zn.", "r²SCAN": 0.47, "HSE06": 0.75, "DD-PBE0": 1.12, "HISS": 0.91, "HSE06, relaxed": 0.77}, {"member": "cell 7, site 91 (Zn4)", "r²SCAN": 0.9, "HSE06": 1.28, "DD-PBE0": 1.68, "HISS": 1.62, "HSE06, relaxed": 1.3}, {"member": "cell 8, site 103 (Ga2Zn)", "note": "Its own metals are GaZn. A form of it settled lower while its hops were searched.", "r²SCAN": 2.4, "HSE06": 2.84, "DD-PBE0": 3.32, "HISS": 3.52, "HSE06, relaxed": 2.85}], "agreement": {"margin": 0.05, "all methods": {"on_each_member's_sign": {"agree": 8, "disagree": 0}, "on_each_pair's_order": {"agree": 26, "disagree": 1, "too_close_to_tell": 1}}, "HSE06 against r²SCAN": {"on_each_member's_sign": {"agree": 8, "disagree": 0}, "on_each_pair's_order": {"agree": 27, "disagree": 0, "too_close_to_tell": 1}, "mean_difference": 0.37, "mean_absolute_difference_as_percent_of_the_mean_size": 25.3, "mean_absolute_difference_in_changes_between_members_as_percent_of_their_mean_size": 7.8}, "DD-PBE0 against r²SCAN": {"on_each_member's_sign": {"agree": 8, "disagree": 0}, "on_each_pair's_order": {"agree": 27, "disagree": 0, "too_close_to_tell": 1}, "mean_difference": 0.785, "mean_absolute_difference_as_percent_of_the_mean_size": 53.7, "mean_absolute_difference_in_changes_between_members_as_percent_of_their_mean_size": 12.2}, "HISS against r²SCAN": {"on_each_member's_sign": {"agree": 8, "disagree": 0}, "on_each_pair's_order": {"agree": 26, "disagree": 1, "too_close_to_tell": 1}, "mean_difference": 0.764, "mean_absolute_difference_as_percent_of_the_mean_size": 52.2, "mean_absolute_difference_in_changes_between_members_as_percent_of_their_mean_size": 29.7}, "HSE06, relaxed against r²SCAN": {"on_each_member's_sign": {"agree": 8, "disagree": 0}, "on_each_pair's_order": {"agree": 27, "disagree": 0, "too_close_to_tell": 1}, "mean_difference": 0.397, "mean_absolute_difference_as_percent_of_the_mean_size": 27.2, "mean_absolute_difference_in_changes_between_members_as_percent_of_their_mean_size": 9.6}}}, {"quantity": "the formation energy at charge −1, in eV", "methods_and_checks": ["Plane-wave PAW DFT in our DFT code, in periodic amorphous cells of about 72 metal atoms that a learned potential quenched and r²SCAN relaxed. r²SCAN found the structures, and the hybrids are single points there. DD-PBE0 has 1/ε∞ of exact exchange, and HISS is a double range-separated hybrid. Each site is an O that was chosen at random, apart from its cell's others. \"HSE06, relaxed\" is no single point, but has each structure converged again in HSE06. At each charge DFT relaxed starting structures about the site. Where a first round of those gave a form of the wanted sort, with an even number of electrons, a learned potential proposed more. The lowest form of that sort was taken, which needn't be the lowest in the cell. Where hops were searched, it then settled, step by step, into any lower minimum that it reaches with its charge kept, either over less than 0.2 eV or, if that minimum is no hop away, by a way no higher than its lowest hop. The film wasn't annealed about it. At +1 it's the ion Cl⁻ at the chosen O's site, or within 2.5 Å of it. At −1, r²SCAN searched for a form that traps two further electrons on metals, of which one lies within 4.2 Å of that site or of the ion. Where there is none, or the level (+1/−1) lies over the conduction edge, it's a shallow donor as far as this search shows, and any such trap is at most metastable. Its starts had the ion at or beside its site, so that form and level are for an ion that has had no time to diffuse away. Parting into a neutral vacancy and a distant ion is often lower, and is estimated apart, where both were calculated. That adds the vacancy's formation energy to that of the added ion that is its cell's lowest in r²SCAN, with no interaction or barrier. Charge 0 wasn't searched, since all three traps of one electron that we tested gave it to the band in a larger cell. A formation energy has the Fermi level at the same method's conduction edge, counts Cl from ½Cl₂ and O from ½O₂ at rest, and has Kumagai and Oba's correction for a charge's images. A level (q/q′) is the Fermi level at which those charges' lowest forms tie. Unless they say otherwise, levels are counted from the same method's conduction edge in the perfect cell, with its atoms at rest, so a positive one is in the band. The valence edge is that cell's highest filled level, and a level under it means that the holes would rather be in the band. Two charges' forms may lie at different places, and what is calculated from both then includes the energy of that move. A site that has no such form, as one that traps nothing, has no value. At 30 sites of ten such defects in three compositions, r²SCAN's search was repeated with up to twice the starts and other random shakes. Of their 55 forms, 51 kept their energy within 0.05 eV. The other four differed by 0.3 to 0.5 eV (20 to 35% of r²SCAN's mean gap), two each way, so a search can miss a lower form. The two that fell were among the five traps beside F or Cl, so the level (+1/−1) may well be too high, there by 0.15 eV. In cells four times as large, relaxed again in r²SCAN at the lower cutoff and with no new search, 55 formation energies moved by 0.13 eV, and 39 levels by 0.12 (root mean squares; both about 9% of that gap). Those of charged added O, of two holes and of two trapped electrons moved by up to 0.5. At the same structures, 16 r²SCAN levels differed in VASP by 0.04 eV, and 47 formation energies by 0.08 (root mean squares; 3 and 6% of that gap). At 15 sites this defect's formation energy at +1 was higher there, by 0.13 eV (9%) on average, for a reason that we haven't traced. From each method's conduction edge, 27 two-electron levels of added O, and of N, F or Cl in an O's place, lay on average 0.60 eV higher in r²SCAN than in the RPA with G₀W₀'s edge, and 0.42 higher in HSE06 (20 and 14% of G₀W₀'s gap). DD-PBE0's and HISS's differed from the RPA's by 2 and 4% of it (root mean squares). No energy or level of this defect in an amorphous film was compared with a measurement, so those and their trends with composition are unchecked. In crystals, the enthalpies of making ZnCl₂, GaCl₃ and InCl₃ from their metals' oxides and Cl₂, with O₂ given off, were compared with measured ones, at 298 K and with r²SCAN's harmonic modes. HSE06's were 0.06 eV off for each Cl (a root mean square; 25% of these small enthalpies), within our bar of 0.2 eV, r²SCAN's 28%, DD-PBE0's 24% and HISS's 9%. HSE06's changes between metals were off by 12% of the measured changes, within our bar of 50%. None has dispersion, which would lower these open crystals, so errors may cancel there. HSE06's gap of amorphous InGaZnO₄ is 21% under measured ones, and DD-PBE0's and HISS's are 8 to 9% over."], "members": [{"member": "cell 1, site 139 (InGaZn)", "note": "Its own metals are GaZn. One of its forms is shallow in r²SCAN.", "HSE06": 2.4, "DD-PBE0": 1.98, "HISS": 2.39, "HSE06, relaxed": 2.34}, {"member": "cell 2, site 80 (InGaZn2)", "note": "Its own metals are InGaZn3. One of its forms is shallow in r²SCAN.", "HSE06": 3.25, "DD-PBE0": 2.83, "HISS": 3.17, "HSE06, relaxed": 3.21}, {"member": "cell 3, site 120 (GaZn3)", "note": "Its own metals are GaZn. One of its forms is shallow in r²SCAN.", "HSE06": 3.14, "DD-PBE0": 2.7, "HISS": 3.06, "HSE06, relaxed": 3.1}, {"member": "cell 4, site 70 (GaZn2)", "note": "Its own metals are Zn3.", "r²SCAN": 2.36, "HSE06": 2.34, "DD-PBE0": 1.9, "HISS": 2.11, "HSE06, relaxed": 2.24}, {"member": "cell 5, site 106 (GaZn3)", "note": "Its own metals are Zn2.", "r²SCAN": 3.74, "HSE06": 3.75, "DD-PBE0": 3.35, "HISS": 3.71}, {"member": "cell 6, site 96 (In3Zn)", "note": "Its own metals are In4Zn.", "r²SCAN": 0.64, "HSE06": 0.43, "DD-PBE0": -0.06, "HISS": 0.08, "HSE06, relaxed": 0.4}, {"member": "cell 7, site 91 (Zn4)", "note": "One of its forms is shallow in r²SCAN.", "HSE06": 3.2, "DD-PBE0": 2.76, "HISS": 3.13, "HSE06, relaxed": 3.17}, {"member": "cell 8, site 103 (Ga2Zn)", "note": "Its own metals are GaZn2.", "r²SCAN": 2.92, "HSE06": 2.91, "DD-PBE0": 2.5, "HISS": 2.88, "HSE06, relaxed": 2.88}]}, {"quantity": "the Fermi level at which the ion at charge +1 would take two electrons and part into a neutral vacancy and a distant ion, from the conduction edge, in eV", "methods_and_checks": ["Plane-wave PAW DFT in our DFT code, in periodic amorphous cells of about 72 metal atoms that a learned potential quenched and r²SCAN relaxed. r²SCAN found the structures, and the hybrids are single points there. DD-PBE0 has 1/ε∞ of exact exchange, and HISS is a double range-separated hybrid. Each site is an O that was chosen at random, apart from its cell's others. \"HSE06, relaxed\" is no single point, but has each structure converged again in HSE06. At each charge DFT relaxed starting structures about the site. Where a first round of those gave a form of the wanted sort, with an even number of electrons, a learned potential proposed more. The lowest form of that sort was taken, which needn't be the lowest in the cell. Where hops were searched, it then settled, step by step, into any lower minimum that it reaches with its charge kept, either over less than 0.2 eV or, if that minimum is no hop away, by a way no higher than its lowest hop. The film wasn't annealed about it. At +1 it's the ion Cl⁻ at the chosen O's site, or within 2.5 Å of it. At −1, r²SCAN searched for a form that traps two further electrons on metals, of which one lies within 4.2 Å of that site or of the ion. Where there is none, or the level (+1/−1) lies over the conduction edge, it's a shallow donor as far as this search shows, and any such trap is at most metastable. Its starts had the ion at or beside its site, so that form and level are for an ion that has had no time to diffuse away. Parting into a neutral vacancy and a distant ion is often lower, and is estimated apart, where both were calculated. That adds the vacancy's formation energy to that of the added ion that is its cell's lowest in r²SCAN, with no interaction or barrier. Charge 0 wasn't searched, since all three traps of one electron that we tested gave it to the band in a larger cell. A formation energy has the Fermi level at the same method's conduction edge, counts Cl from ½Cl₂ and O from ½O₂ at rest, and has Kumagai and Oba's correction for a charge's images. A level (q/q′) is the Fermi level at which those charges' lowest forms tie. Unless they say otherwise, levels are counted from the same method's conduction edge in the perfect cell, with its atoms at rest, so a positive one is in the band. The valence edge is that cell's highest filled level, and a level under it means that the holes would rather be in the band. Two charges' forms may lie at different places, and what is calculated from both then includes the energy of that move. A site that has no such form, as one that traps nothing, has no value. At 30 sites of ten such defects in three compositions, r²SCAN's search was repeated with up to twice the starts and other random shakes. Of their 55 forms, 51 kept their energy within 0.05 eV. The other four differed by 0.3 to 0.5 eV (20 to 35% of r²SCAN's mean gap), two each way, so a search can miss a lower form. The two that fell were among the five traps beside F or Cl, so the level (+1/−1) may well be too high, there by 0.15 eV. In cells four times as large, relaxed again in r²SCAN at the lower cutoff and with no new search, 55 formation energies moved by 0.13 eV, and 39 levels by 0.12 (root mean squares; both about 9% of that gap). Those of charged added O, of two holes and of two trapped electrons moved by up to 0.5. At the same structures, 16 r²SCAN levels differed in VASP by 0.04 eV, and 47 formation energies by 0.08 (root mean squares; 3 and 6% of that gap). At 15 sites this defect's formation energy at +1 was higher there, by 0.13 eV (9%) on average, for a reason that we haven't traced. From each method's conduction edge, 27 two-electron levels of added O, and of N, F or Cl in an O's place, lay on average 0.60 eV higher in r²SCAN than in the RPA with G₀W₀'s edge, and 0.42 higher in HSE06 (20 and 14% of G₀W₀'s gap). DD-PBE0's and HISS's differed from the RPA's by 2 and 4% of it (root mean squares). No energy or level of this defect in an amorphous film was compared with a measurement, so those and their trends with composition are unchecked. In crystals, the enthalpies of making ZnCl₂, GaCl₃ and InCl₃ from their metals' oxides and Cl₂, with O₂ given off, were compared with measured ones, at 298 K and with r²SCAN's harmonic modes. HSE06's were 0.06 eV off for each Cl (a root mean square; 25% of these small enthalpies), within our bar of 0.2 eV, r²SCAN's 28%, DD-PBE0's 24% and HISS's 9%. HSE06's changes between metals were off by 12% of the measured changes, within our bar of 50%. None has dispersion, which would lower these open crystals, so errors may cancel there. HSE06's gap of amorphous InGaZnO₄ is 21% under measured ones, and DD-PBE0's and HISS's are 8 to 9% over."], "members": [{"member": "cell 1, site 139 (InGaZn)", "r²SCAN": 0.75, "HSE06": 0.59, "DD-PBE0": 0.18, "HISS": 0.39, "HSE06, relaxed": 0.56}, {"member": "cell 2, site 80 (InGaZn2)", "r²SCAN": 0.64, "HSE06": 0.46, "DD-PBE0": 0.03, "HISS": 0.21, "HSE06, relaxed": 0.43}, {"member": "cell 3, site 120 (GaZn3)", "r²SCAN": 0.49, "HSE06": 0.27, "DD-PBE0": -0.14, "HISS": 0.04, "HSE06, relaxed": 0.24}, {"member": "cell 4, site 70 (GaZn2)", "r²SCAN": -0.07, "HSE06": -0.29, "DD-PBE0": -0.75, "HISS": -0.66, "HSE06, relaxed": -0.34}, {"member": "cell 5, site 106 (GaZn3)", "r²SCAN": 0.36, "HSE06": 0.13, "DD-PBE0": -0.32, "HISS": -0.26, "HSE06, relaxed": 0.11}, {"member": "cell 6, site 96 (In3Zn)", "note": "The bare vacancy is shallow in r²SCAN.", "r²SCAN": 0.92, "HSE06": 0.72, "DD-PBE0": 0.33, "HISS": 0.63, "HSE06, relaxed": 0.69}, {"member": "cell 7, site 91 (Zn4)", "r²SCAN": 0.73, "HSE06": 0.51, "DD-PBE0": 0.09, "HISS": 0.29, "HSE06, relaxed": 0.49}, {"member": "cell 8, site 103 (Ga2Zn)", "note": "A form of it settled lower while its hops were searched.", "r²SCAN": 0.15, "HSE06": -0.07, "DD-PBE0": -0.52, "HISS": -0.44, "HSE06, relaxed": -0.09}], "agreement": {"margin": 0.05, "all methods": {"on_each_member's_sign": {"agree": 4, "disagree": 3, "too_close_to_tell": 1}, "on_each_pair's_order": {"agree": 26, "disagree": 0, "too_close_to_tell": 2}}, "HSE06 against r²SCAN": {"on_each_member's_sign": {"agree": 7, "disagree": 1}, "on_each_pair's_order": {"agree": 26, "disagree": 0, "too_close_to_tell": 2}, "mean_difference": -0.206, "mean_absolute_difference_as_percent_of_the_mean_size": 40.1, "mean_absolute_difference_in_changes_between_members_as_percent_of_their_mean_size": 6.7}, "DD-PBE0 against r²SCAN": {"on_each_member's_sign": {"agree": 4, "disagree": 3, "too_close_to_tell": 1}, "on_each_pair's_order": {"agree": 27, "disagree": 0, "too_close_to_tell": 1}, "mean_difference": -0.634, "mean_absolute_difference_as_percent_of_the_mean_size": 123.4, "mean_absolute_difference_in_changes_between_members_as_percent_of_their_mean_size": 12.6}, "HISS against r²SCAN": {"on_each_member's_sign": {"agree": 5, "disagree": 2, "too_close_to_tell": 1}, "on_each_pair's_order": {"agree": 27, "disagree": 0, "too_close_to_tell": 1}, "mean_difference": -0.471, "mean_absolute_difference_as_percent_of_the_mean_size": 91.7, "mean_absolute_difference_in_changes_between_members_as_percent_of_their_mean_size": 35.3}, "HSE06, relaxed against r²SCAN": {"on_each_member's_sign": {"agree": 7, "disagree": 1}, "on_each_pair's_order": {"agree": 27, "disagree": 0, "too_close_to_tell": 1}, "mean_difference": -0.235, "mean_absolute_difference_as_percent_of_the_mean_size": 45.7, "mean_absolute_difference_in_changes_between_members_as_percent_of_their_mean_size": 7.3}}}, {"quantity": "the energy of filling the same site's vacancy from ½Cl₂, from charge 0 to +1, with electrons at the conduction edge, in eV", "methods_and_checks": ["Plane-wave PAW DFT in our DFT code, in periodic amorphous cells of about 72 metal atoms that a learned potential quenched and r²SCAN relaxed. r²SCAN found the structures, and the hybrids are single points there. DD-PBE0 has 1/ε∞ of exact exchange, and HISS is a double range-separated hybrid. Each site is an O that was chosen at random, apart from its cell's others. \"HSE06, relaxed\" is no single point, but has each structure converged again in HSE06. At each charge DFT relaxed starting structures about the site. Where a first round of those gave a form of the wanted sort, with an even number of electrons, a learned potential proposed more. The lowest form of that sort was taken, which needn't be the lowest in the cell. Where hops were searched, it then settled, step by step, into any lower minimum that it reaches with its charge kept, either over less than 0.2 eV or, if that minimum is no hop away, by a way no higher than its lowest hop. The film wasn't annealed about it. At +1 it's the ion Cl⁻ at the chosen O's site, or within 2.5 Å of it. At −1, r²SCAN searched for a form that traps two further electrons on metals, of which one lies within 4.2 Å of that site or of the ion. Where there is none, or the level (+1/−1) lies over the conduction edge, it's a shallow donor as far as this search shows, and any such trap is at most metastable. Its starts had the ion at or beside its site, so that form and level are for an ion that has had no time to diffuse away. Parting into a neutral vacancy and a distant ion is often lower, and is estimated apart, where both were calculated. That adds the vacancy's formation energy to that of the added ion that is its cell's lowest in r²SCAN, with no interaction or barrier. Charge 0 wasn't searched, since all three traps of one electron that we tested gave it to the band in a larger cell. A formation energy has the Fermi level at the same method's conduction edge, counts Cl from ½Cl₂ and O from ½O₂ at rest, and has Kumagai and Oba's correction for a charge's images. A level (q/q′) is the Fermi level at which those charges' lowest forms tie. Unless they say otherwise, levels are counted from the same method's conduction edge in the perfect cell, with its atoms at rest, so a positive one is in the band. The valence edge is that cell's highest filled level, and a level under it means that the holes would rather be in the band. Two charges' forms may lie at different places, and what is calculated from both then includes the energy of that move. A site that has no such form, as one that traps nothing, has no value. At 30 sites of ten such defects in three compositions, r²SCAN's search was repeated with up to twice the starts and other random shakes. Of their 55 forms, 51 kept their energy within 0.05 eV. The other four differed by 0.3 to 0.5 eV (20 to 35% of r²SCAN's mean gap), two each way, so a search can miss a lower form. The two that fell were among the five traps beside F or Cl, so the level (+1/−1) may well be too high, there by 0.15 eV. In cells four times as large, relaxed again in r²SCAN at the lower cutoff and with no new search, 55 formation energies moved by 0.13 eV, and 39 levels by 0.12 (root mean squares; both about 9% of that gap). Those of charged added O, of two holes and of two trapped electrons moved by up to 0.5. At the same structures, 16 r²SCAN levels differed in VASP by 0.04 eV, and 47 formation energies by 0.08 (root mean squares; 3 and 6% of that gap). At 15 sites this defect's formation energy at +1 was higher there, by 0.13 eV (9%) on average, for a reason that we haven't traced. From each method's conduction edge, 27 two-electron levels of added O, and of N, F or Cl in an O's place, lay on average 0.60 eV higher in r²SCAN than in the RPA with G₀W₀'s edge, and 0.42 higher in HSE06 (20 and 14% of G₀W₀'s gap). DD-PBE0's and HISS's differed from the RPA's by 2 and 4% of it (root mean squares). No energy or level of this defect in an amorphous film was compared with a measurement, so those and their trends with composition are unchecked. In crystals, the enthalpies of making ZnCl₂, GaCl₃ and InCl₃ from their metals' oxides and Cl₂, with O₂ given off, were compared with measured ones, at 298 K and with r²SCAN's harmonic modes. HSE06's were 0.06 eV off for each Cl (a root mean square; 25% of these small enthalpies), within our bar of 0.2 eV, r²SCAN's 28%, DD-PBE0's 24% and HISS's 9%. HSE06's changes between metals were off by 12% of the measured changes, within our bar of 50%. None has dispersion, which would lower these open crystals, so errors may cancel there. HSE06's gap of amorphous InGaZnO₄ is 21% under measured ones, and DD-PBE0's and HISS's are 8 to 9% over."], "members": [{"member": "cell 1, site 139 (InGaZn)", "r²SCAN": -2.94, "HSE06": -2.47, "DD-PBE0": -2.16, "HISS": -2.63, "HSE06, relaxed": -2.44}, {"member": "cell 2, site 80 (InGaZn2)", "r²SCAN": -2.28, "HSE06": -1.78, "DD-PBE0": -1.44, "HISS": -1.84, "HSE06, relaxed": -1.75}, {"member": "cell 3, site 120 (GaZn3)", "r²SCAN": -2.54, "HSE06": -2.01, "DD-PBE0": -1.68, "HISS": -2.05, "HSE06, relaxed": -1.98}, {"member": "cell 4, site 70 (GaZn2)", "r²SCAN": -1.37, "HSE06": -0.84, "DD-PBE0": -0.47, "HISS": -0.72, "HSE06, relaxed": -0.77}, {"member": "cell 5, site 106 (GaZn3)", "r²SCAN": -1.62, "HSE06": -1.07, "DD-PBE0": -0.73, "HISS": -1.03, "HSE06, relaxed": -1.04}, {"member": "cell 6, site 96 (In3Zn)", "note": "The bare vacancy is shallow in r²SCAN.", "r²SCAN": -2.91, "HSE06": -2.4, "DD-PBE0": -2.12, "HISS": -2.72, "HSE06, relaxed": -2.36}, {"member": "cell 7, site 91 (Zn4)", "r²SCAN": -2.83, "HSE06": -2.33, "DD-PBE0": -2.0, "HISS": -2.4, "HSE06, relaxed": -2.3}, {"member": "cell 8, site 103 (Ga2Zn)", "r²SCAN": -1.36, "HSE06": -0.79, "DD-PBE0": -0.39, "HISS": -0.52, "HSE06, relaxed": -0.78}], "agreement": {"margin": 0.05, "all methods": {"on_each_member's_sign": {"agree": 8, "disagree": 0}, "on_each_pair's_order": {"agree": 26, "disagree": 1, "too_close_to_tell": 1}}, "HSE06 against r²SCAN": {"on_each_member's_sign": {"agree": 8, "disagree": 0}, "on_each_pair's_order": {"agree": 26, "disagree": 0, "too_close_to_tell": 2}, "mean_difference": 0.52, "mean_absolute_difference_as_percent_of_the_mean_size": 23.3, "mean_absolute_difference_in_changes_between_members_as_percent_of_their_mean_size": 4.7}, "DD-PBE0 against r²SCAN": {"on_each_member's_sign": {"agree": 8, "disagree": 0}, "on_each_pair's_order": {"agree": 26, "disagree": 0, "too_close_to_tell": 2}, "mean_difference": 0.858, "mean_absolute_difference_as_percent_of_the_mean_size": 38.4, "mean_absolute_difference_in_changes_between_members_as_percent_of_their_mean_size": 9.2}, "HISS against r²SCAN": {"on_each_member's_sign": {"agree": 8, "disagree": 0}, "on_each_pair's_order": {"agree": 26, "disagree": 0, "too_close_to_tell": 2}, "mean_difference": 0.493, "mean_absolute_difference_as_percent_of_the_mean_size": 22.1, "mean_absolute_difference_in_changes_between_members_as_percent_of_their_mean_size": 29.9}, "HSE06, relaxed against r²SCAN": {"on_each_member's_sign": {"agree": 8, "disagree": 0}, "on_each_pair's_order": {"agree": 26, "disagree": 0, "too_close_to_tell": 2}, "mean_difference": 0.554, "mean_absolute_difference_as_percent_of_the_mean_size": 24.8, "mean_absolute_difference_in_changes_between_members_as_percent_of_their_mean_size": 4.9}}}, {"quantity": "the energy of filling the same site's vacancy from ½Cl₂, from charge +2 to +1, with electrons at the conduction edge, in eV", "methods_and_checks": ["Plane-wave PAW DFT in our DFT code, in periodic amorphous cells of about 72 metal atoms that a learned potential quenched and r²SCAN relaxed. r²SCAN found the structures, and the hybrids are single points there. DD-PBE0 has 1/ε∞ of exact exchange, and HISS is a double range-separated hybrid. Each site is an O that was chosen at random, apart from its cell's others. \"HSE06, relaxed\" is no single point, but has each structure converged again in HSE06. At each charge DFT relaxed starting structures about the site. Where a first round of those gave a form of the wanted sort, with an even number of electrons, a learned potential proposed more. The lowest form of that sort was taken, which needn't be the lowest in the cell. Where hops were searched, it then settled, step by step, into any lower minimum that it reaches with its charge kept, either over less than 0.2 eV or, if that minimum is no hop away, by a way no higher than its lowest hop. The film wasn't annealed about it. At +1 it's the ion Cl⁻ at the chosen O's site, or within 2.5 Å of it. At −1, r²SCAN searched for a form that traps two further electrons on metals, of which one lies within 4.2 Å of that site or of the ion. Where there is none, or the level (+1/−1) lies over the conduction edge, it's a shallow donor as far as this search shows, and any such trap is at most metastable. Its starts had the ion at or beside its site, so that form and level are for an ion that has had no time to diffuse away. Parting into a neutral vacancy and a distant ion is often lower, and is estimated apart, where both were calculated. That adds the vacancy's formation energy to that of the added ion that is its cell's lowest in r²SCAN, with no interaction or barrier. Charge 0 wasn't searched, since all three traps of one electron that we tested gave it to the band in a larger cell. A formation energy has the Fermi level at the same method's conduction edge, counts Cl from ½Cl₂ and O from ½O₂ at rest, and has Kumagai and Oba's correction for a charge's images. A level (q/q′) is the Fermi level at which those charges' lowest forms tie. Unless they say otherwise, levels are counted from the same method's conduction edge in the perfect cell, with its atoms at rest, so a positive one is in the band. The valence edge is that cell's highest filled level, and a level under it means that the holes would rather be in the band. Two charges' forms may lie at different places, and what is calculated from both then includes the energy of that move. A site that has no such form, as one that traps nothing, has no value. At 30 sites of ten such defects in three compositions, r²SCAN's search was repeated with up to twice the starts and other random shakes. Of their 55 forms, 51 kept their energy within 0.05 eV. The other four differed by 0.3 to 0.5 eV (20 to 35% of r²SCAN's mean gap), two each way, so a search can miss a lower form. The two that fell were among the five traps beside F or Cl, so the level (+1/−1) may well be too high, there by 0.15 eV. In cells four times as large, relaxed again in r²SCAN at the lower cutoff and with no new search, 55 formation energies moved by 0.13 eV, and 39 levels by 0.12 (root mean squares; both about 9% of that gap). Those of charged added O, of two holes and of two trapped electrons moved by up to 0.5. At the same structures, 16 r²SCAN levels differed in VASP by 0.04 eV, and 47 formation energies by 0.08 (root mean squares; 3 and 6% of that gap). At 15 sites this defect's formation energy at +1 was higher there, by 0.13 eV (9%) on average, for a reason that we haven't traced. From each method's conduction edge, 27 two-electron levels of added O, and of N, F or Cl in an O's place, lay on average 0.60 eV higher in r²SCAN than in the RPA with G₀W₀'s edge, and 0.42 higher in HSE06 (20 and 14% of G₀W₀'s gap). DD-PBE0's and HISS's differed from the RPA's by 2 and 4% of it (root mean squares). No energy or level of this defect in an amorphous film was compared with a measurement, so those and their trends with composition are unchecked. In crystals, the enthalpies of making ZnCl₂, GaCl₃ and InCl₃ from their metals' oxides and Cl₂, with O₂ given off, were compared with measured ones, at 298 K and with r²SCAN's harmonic modes. HSE06's were 0.06 eV off for each Cl (a root mean square; 25% of these small enthalpies), within our bar of 0.2 eV, r²SCAN's 28%, DD-PBE0's 24% and HISS's 9%. HSE06's changes between metals were off by 12% of the measured changes, within our bar of 50%. None has dispersion, which would lower these open crystals, so errors may cancel there. HSE06's gap of amorphous InGaZnO₄ is 21% under measured ones, and DD-PBE0's and HISS's are 8 to 9% over."], "members": [{"member": "cell 1, site 139 (InGaZn)", "r²SCAN": -2.56, "DD-PBE0": -2.94, "HISS": -2.95, "HSE06, relaxed": -2.45}, {"member": "cell 2, site 80 (InGaZn2)", "r²SCAN": -1.87, "HSE06": -1.76, "DD-PBE0": -2.3, "HISS": -2.36, "HSE06, relaxed": -1.78}, {"member": "cell 3, site 120 (GaZn3)", "r²SCAN": -2.25, "HSE06": -2.19, "DD-PBE0": -2.72, "HISS": -2.75, "HSE06, relaxed": -2.2}, {"member": "cell 4, site 70 (GaZn2)", "r²SCAN": -1.92, "HSE06": -1.86, "HISS": -2.56, "HSE06, relaxed": -1.92}, {"member": "cell 5, site 106 (GaZn3)", "r²SCAN": -1.7, "HSE06": -1.62, "DD-PBE0": -2.14, "HISS": -2.16, "HSE06, relaxed": -1.63}, {"member": "cell 6, site 96 (In3Zn)", "r²SCAN": -2.49, "DD-PBE0": -2.96, "HISS": -3.02, "HSE06, relaxed": -2.45}, {"member": "cell 7, site 91 (Zn4)", "r²SCAN": -3.44, "HSE06": -3.48, "DD-PBE0": -4.03, "HISS": -4.19, "HSE06, relaxed": -3.5}, {"member": "cell 8, site 103 (Ga2Zn)", "r²SCAN": -2.17, "HSE06": -2.19, "DD-PBE0": -2.72, "HISS": -2.79, "HSE06, relaxed": -2.21}]}, {"quantity": "the barrier of the lowest hop found at charge +1 (Cl moves to another place), in eV", "methods_and_checks": ["Plane-wave PAW DFT in our DFT code, in periodic amorphous cells of about 72 metal atoms that a learned potential quenched and r²SCAN relaxed. r²SCAN found the structures, and the hybrids are single points there. DD-PBE0 has 1/ε∞ of exact exchange, and HISS is a double range-separated hybrid. Each site is an O that was chosen at random, apart from its cell's others. \"HSE06, relaxed\" is no single point, but has each structure converged again in HSE06. At each charge DFT relaxed starting structures about the site. Where a first round of those gave a form of the wanted sort, with an even number of electrons, a learned potential proposed more. The lowest form of that sort was taken, which needn't be the lowest in the cell. Where hops were searched, it then settled, step by step, into any lower minimum that it reaches with its charge kept, either over less than 0.2 eV or, if that minimum is no hop away, by a way no higher than its lowest hop. The film wasn't annealed about it. At +1 it's the ion Cl⁻ at the chosen O's site, or within 2.5 Å of it. At −1, r²SCAN searched for a form that traps two further electrons on metals, of which one lies within 4.2 Å of that site or of the ion. Where there is none, or the level (+1/−1) lies over the conduction edge, it's a shallow donor as far as this search shows, and any such trap is at most metastable. Its starts had the ion at or beside its site, so that form and level are for an ion that has had no time to diffuse away. Parting into a neutral vacancy and a distant ion is often lower, and is estimated apart, where both were calculated. That adds the vacancy's formation energy to that of the added ion that is its cell's lowest in r²SCAN, with no interaction or barrier. Charge 0 wasn't searched, since all three traps of one electron that we tested gave it to the band in a larger cell. A hop moves the defect by over 1.5 Å, or changes which anions are bonded to each other. It keeps its charge all the way, and in r²SCAN has a barrier back of at least 0.15 eV. Ways on which the charge leaves for a band weren't aimed at, and don't count. A move of under 2.5 Å counts only if the ion both loses a metal and gains one. Changing places with an O was hardly searched. A hop may only cross the void that it's in, and leaving that can take several times as much, so the lowest doesn't show how mobile it is. Its hops were aimed at places between the film's atoms. Most leave its own site vacant, though an O may move in. Those by way of a second vacancy, which may be far lower, weren't searched. A hop's barrier is r²SCAN's highest saddle over the start, with no zero-point energy or correction for images. Where it has several, those within 0.1 eV of that one were tested too, and some lower ones, as where its prefactor is large. Its rate adds the waiting time over any of them that lengthens the wait by a quarter or more in some method. An untested one may still be the slowest. A rate is along that one way, and counts no time in any minimum but the start. A hop's end may fall further. A single hop may be undone, so these aren't the activation energies of diffusion. A hop is a site's lowest of its sort in r²SCAN, even where the defect would sooner ionise. A site has no value where none of that sort was converged, and may have none where its search suggests a lower one, so those that have one needn't be typical. Nor has it one in a method in which the hop is shallow, with a filled level at its start or a counted saddle over the conduction edge or within 0.3 eV of it. Of a site's hops that end with the same sort of bonds among anions, only the lowest counts, and none does where a lower way was left unjoined. At 14 sites of seven such defects in two compositions, r²SCAN's search was repeated with about twice the starts and paths. Two, of F and Cl in an O's place, found lower starts and hadn't ended. Of the others' 14 lowest barriers, eight stayed within 0.05 eV, and six fell, by 3 to 23%, so a lower hop is often missed. Converged again in cells four times as large, in r²SCAN at the lower cutoff, 13 barriers moved by 0.06 eV (root mean square; 4% of their mean), and one of them by about 20%. Another, which moves 26 atoms, didn't converge there. At the same structures, 94 r²SCAN barriers, none of them O₂'s, differed in VASP by 0.05 eV (root mean square; 4% of their mean), and the oxide ion's by 9%. Against the RPA at the same structures, 131 barriers of F, Cl, N₂ and the oxide ion differed by 8% in r²SCAN, 4% in HSE06, 5% in DD-PBE0 and 14% in HISS (root mean squares, over their mean of 1.3 eV). These defects' prefactors weren't tested, and nor was the harmonic approximation. We know of no measured barrier or rate that is surely this defect's, so these values are unchecked."], "members": [{"member": "cell 1, site 139 (InGaZn)", "r²SCAN": 1.22, "HSE06": 1.33, "DD-PBE0": 1.34, "HISS": 1.41, "HSE06, relaxed": 1.33}, {"member": "cell 2, site 80 (InGaZn2)", "r²SCAN": 0.63, "HSE06": 0.61, "DD-PBE0": 0.59, "HISS": 0.46, "HSE06, relaxed": 0.61}, {"member": "cell 3, site 120 (GaZn3)", "r²SCAN": 0.44, "HSE06": 0.51, "DD-PBE0": 0.53, "HISS": 0.64, "HSE06, relaxed": 0.5}, {"member": "cell 4, site 70 (GaZn2)", "r²SCAN": 1.02, "HSE06": 1.0, "DD-PBE0": 1.01, "HISS": 0.94, "HSE06, relaxed": 0.94}, {"member": "cell 5, site 106 (GaZn3)", "r²SCAN": 0.9, "HSE06": 1.01, "DD-PBE0": 1.03, "HISS": 1.11, "HSE06, relaxed": 1.0}, {"member": "cell 6, site 96 (In3Zn)", "note": "Its own metals are In2Zn.", "r²SCAN": 2.85, "HSE06": 2.98, "DD-PBE0": 3.02, "HISS": 3.16, "HSE06, relaxed": 2.96}], "agreement": {"margin": 0.05, "all methods": {"on_each_member's_sign": {"agree": 6, "disagree": 0}, "on_each_pair's_order": {"agree": 13, "disagree": 2}}, "HSE06 against r²SCAN": {"on_each_member's_sign": {"agree": 6, "disagree": 0}, "on_each_pair's_order": {"agree": 14, "disagree": 0, "too_close_to_tell": 1}, "mean_difference": 0.0633, "mean_absolute_difference_as_percent_of_the_mean_size": 6.5, "mean_absolute_difference_in_changes_between_members_as_percent_of_their_mean_size": 8.5}, "DD-PBE0 against r²SCAN": {"on_each_member's_sign": {"agree": 6, "disagree": 0}, "on_each_pair's_order": {"agree": 14, "disagree": 0, "too_close_to_tell": 1}, "mean_difference": 0.0767, "mean_absolute_difference_as_percent_of_the_mean_size": 7.9, "mean_absolute_difference_in_changes_between_members_as_percent_of_their_mean_size": 10.8}, "HISS against r²SCAN": {"on_each_member's_sign": {"agree": 6, "disagree": 0}, "on_each_pair's_order": {"agree": 13, "disagree": 2}, "mean_difference": 0.11, "mean_absolute_difference_as_percent_of_the_mean_size": 16.4, "mean_absolute_difference_in_changes_between_members_as_percent_of_their_mean_size": 23.5}, "HSE06, relaxed against r²SCAN": {"on_each_member's_sign": {"agree": 6, "disagree": 0}, "on_each_pair's_order": {"agree": 14, "disagree": 1}, "mean_difference": 0.0467, "mean_absolute_difference_as_percent_of_the_mean_size": 6.8, "mean_absolute_difference_in_changes_between_members_as_percent_of_their_mean_size": 9.9}}}]}